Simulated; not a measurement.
{"subject": "A step of wet etching: the Ge–Si bond of GeH–Si at a corner of a ten-atom cage cut from silicon and capped with H, as on a (111) face, with Si elsewhere, attacked in water by peracetic acid, as an oxidant, with 3 further water molecules", "context": "The cluster is a free molecule that stands for one site of SiGe, with no lattice to hold it. The etchant is met in mixtures of HF, H₂O₂ and acetic acid. Clusters and etchants are crossed systematically, so this needn't be a workable etch, and one step's rate isn't a film's etch rate.", "cluster_smiles": "[SiH2]1[SiH]2[SiH2][SiH]3[SiH2][SiH]1[SiH2][GeH:1]([SiH2]2)[SiH2:2]3", "etchant_smiles": "[OH:3][O:4]C(C)=O", "numbered_atoms": "1 is the centre, 2 leaves it, and 3 or an atom like it attacks, and parts from 4. Protons on N, O, S and halogens are free to move, so the names are of the starting forms.", "total_charge": 0, "method": {"search": "A learned potential (OrbMol-v2), with a correction for the solvent that we fitted to DFT, searched at random for the complexes, intermediates and saddles, with protons passing directly or by way of the other molecules. It kept only paths on which the named etchant breaks the named bond, though a water may bind the centre too, and which leave the cluster's other bonds whole. So an attack by another of the molecules, on another bond or on a capping group may be faster. Most of that search ran on a quicker network that we taught to copy the potential, which then refined the lowest. All structures are closed shells, so no path by way of radicals, or of the solid's own electrons and holes, was searched.", "structures_and_vibrations": "B3LYP-D4 in PySCF, in a C-PCM continuum of water with SMD's radii (but at least 2 Å for metals), then converged the lowest candidates, followed each saddle downhill to both its ends by relaxations in short steps, and gave the vibrations, by differences of its forces. Its basis is def2-SVP on H to F, and def2-TZVP on heavier atoms without the main groups' f functions, with diffuse functions on N, chalcogens and halogens. Every structure, vibration and energy here is from DFT or beyond. ", "energies": "Final energies are single points by PySCF, in the def2-TZVPD basis with density fitting, in SMD's continuum of water at 25 °C, with SMD18's radii for Br and I and at least 2 Å for each metal. Elements past Kr have def2's scalar-relativistic core potentials, and there is no other relativity, no spin–orbit coupling and no counterpoise correction. The second continuum is C-PCM, with 1.2 times the van der Waals radii (1.32 Å for H, and at least 2.4 Å for metals) and no surface tensions. The values in a vacuum are on the same structures. There most ions with two or more negative charges don't bind their last electrons, which only the basis holds in.", "charges_and_bond_orders": "Charges, Wiberg's bond orders (both in intrinsic atomic orbitals) and frontier levels are ωB97M-V's in SMD. Atoms are numbered by their lines in that point's own structure, and angles are in degrees.", "free_energies": "A free energy adds to each method's energy the zero-point and thermal terms of a rigid rotor and harmonic oscillator, with Grimme's free-rotor entropy for soft modes, at 1 mol/L. Each state is the lowest arrangement that was found for it, with no symmetry number or entropy of conformers, so values are for one bond. Changes of conformer and of hydrogen bonds, the moves of protons away from an intermediate's centre or within the reactants' and products' complexes, and a metal's uptake of water are all taken to be fast.", "barriers_and_rates": "The barrier is the largest rise in free energy along the path, from the separate reactants, their complex, or any intermediate that is reached before that rise's top. B3LYP-D4, with estimated thermal terms, judges which minima off the path are so reached. But where such a minimum seemed deep enough to raise the barrier, and its way in lay within about 30 kJ/mol of that top, ωB97M-V at 25 °C settles it for all methods. Every method's barrier is along the path that is lowest by ωB97M-V, which needn't be its own lowest. Rates are Eyring's, with no tunnelling or recrossing. The continuum is that of pure water at 25 °C at every temperature, which is a rough stand-in for a hot or concentrated bath, and its own entropy is counted in the energy. Bringing molecules together costs a gas's entropy here, so a barrier from the separate reactants probably grows too fast with temperature, by roughly 15 kJ/mol in 100 K, and these rates give no reliable activation energy."}, "known_errors": "These calculations missed their check against measurements, in every method. On 31 measured rates of molecules in water, ωB97M-V's barriers are 13 kJ/mol (17%) off on average, which is over a hundredfold in rate. It orders 49 of 53 clearly different pairs of molecules' rates rightly, but its differences are about as far off as the measured ones are large. Against 19 etch rates of Si, Ge and their compounds, each taken as one site's barrier, it's 27 kJ/mol (30%) off, and orders only 16 of 21 clear pairs rightly, so it doesn't predict selectivities. Its 22 activation energies are 30 kJ/mol (51%) too low on average. No molecule tested an oxidation, fluoride's attack on Si, or any bond of Si or Ge but Si–O, and nothing tested HfO₂, ZrO₂, a low-k film or any III–V compound but AlN. For bonds of Ge, ωB97M-V rightly makes SiGe slower than Si in TMAH, but with a barrier 40 kJ/mol (46%) too high. That of Ge in H₂O₂ is 57 (83%) too high, which wrongly makes it slower than Si there, though it really etches far faster. In our oxidations by peroxides, ωB97M-V is on average 14 kJ/mol (about 12% of the barrier) above CCSD(T) at 100 highest saddles whose O–O is over 1.7 Å, by up to 49, but on average level with it at 292 shorter ones. So a barrier with a long O–O is probably too high, and its choice between two mechanisms with unlike O–O lengths is unreliable. The products' complex is the lowest oxidised form that was found, which may lie further steps beyond the last saddle. In our own tests, three new searches in place of the one, with an earlier and less thorough way of following them up, moved 102 barriers by 4 kJ/mol (6%) on average, 13 of them by over 10, and by at most 26. Converging and vibrating the structures again in a triple-zeta basis on every atom moved 21 smaller cases' barriers by 1.2 kJ/mol (1.4%) on average, and by at most 4. The forces leave out the grid's response. Adding it, on a finer grid, moved 34 structures' free energies by 0.3 kJ/mol on average (0.4% of a typical barrier), and by at most 3.", "separate_reactants": {"about": "The zero of every level is the cluster alone at 1 mol/L, and the etchant together with its waters at 1 mol/L, each in the continuum.", "cluster": {"centre": "Ge8", "centre's_charge": -0.1, "centre's_neighbours": [{"atoms": "Ge8–Si10", "group": "SiH₂(Si), which leaves", "length_ang": 2.395, "bond_order": 0.99, "charge": 0.28}, {"atoms": "Ge8–Si7", "group": "SiH₂(Si)", "length_ang": 2.395, "bond_order": 0.99, "charge": 0.28, "angle_from_the_leaving_atom": 109}, {"atoms": "Ge8–Si9", "group": "SiH₂(Si)", "length_ang": 2.395, "bond_order": 0.99, "charge": 0.28, "angle_from_the_leaving_atom": 109}, {"atoms": "Ge8–H22", "group": "H", "length_ang": 1.548, "bond_order": 0.96, "charge": -0.04, "angle_from_the_leaving_atom": 110}], "highest_filled_eV": -9.39, "lowest_empty_eV": 0.417}, "etchant_with_its_waters": {"molecules": "C₂H₄O₃ + 3 H₂O", "highest_filled_eV": -11.032}}, "mechanism": "oxidation in several steps", "lowest_path_found": [{"point": "the reactants' complex", "molecules": "GeSi₉H₁₆ + C₂H₄O₃ + 3 H₂O", "free_energy_at_25_C_kJ_per_mol": {"ωB97M-V": 22.3, "PBE0-D3(BJ)": 21.0, "r²SCAN-D4": 25.0, "LC-ωPBE-D3(BJ)": 21.4, "ωB97M-V in C-PCM": 35.4}, "energy_without_thermal_terms_by_ωB97M-V_kJ_per_mol": -33.1, "centre": "Ge8", "centre's_charge": -0.1, "centre's_neighbours": [{"atoms": "Ge8–Si10", "group": "SiH₂(Si), which leaves", "length_ang": 2.395, "bond_order": 0.99, "charge": 0.28}, {"atoms": "Ge8–Si7", "group": "SiH₂(Si)", "length_ang": 2.395, "bond_order": 0.99, "charge": 0.28, "angle_from_the_leaving_atom": 110}, {"atoms": "Ge8–Si9", "group": "SiH₂(Si)", "length_ang": 2.397, "bond_order": 0.98, "charge": 0.28, "angle_from_the_leaving_atom": 109}, {"atoms": "Ge8–H30", "group": "H", "length_ang": 1.549, "bond_order": 0.96, "charge": -0.04, "angle_from_the_leaving_atom": 110}], "imaginary_modes_counted_as_real_per_cm": ["29i"]}, {"point": "saddle 1", "what": "Between the two ends of its descents, Si10–O11 forms, H35 moves from O18 to O16 and H44 moves from O11 to O18.", "unstable_mode_per_cm": "110i", "that_mode_mostly_changes": ["Si10–O11", "O18–H35", "O11–H44"], "free_energy_at_25_C_kJ_per_mol": {"PBE0-D3(BJ)": 90.3, "r²SCAN-D4": 83.1, "LC-ωPBE-D3(BJ)": 98.9, "ωB97M-V in C-PCM": 107.9}, "energy_without_thermal_terms_by_ωB97M-V_kJ_per_mol": 39.2, "centre": "Ge8", "centre's_charge": -0.12, "centre's_neighbours": [{"atoms": "Ge8–Si10", "group": "SiH₂(O)(Si), which leaves", "length_ang": 2.402, "bond_order": 0.94, "charge": 0.45}, {"atoms": "Ge8–Si7", "group": "SiH₂(Si)", "length_ang": 2.398, "bond_order": 0.98, "charge": 0.27, "angle_from_the_leaving_atom": 111}, {"atoms": "Ge8–Si9", "group": "SiH₂(Si)", "length_ang": 2.397, "bond_order": 0.99, "charge": 0.26, "angle_from_the_leaving_atom": 111}, {"atoms": "Ge8–H30", "group": "H", "length_ang": 1.547, "bond_order": 0.95, "charge": -0.06, "angle_from_the_leaving_atom": 113}], "other_changing_bonds": [{"atoms": "Si10–O11", "length_ang": 2.195, "bond_order": 0.21}, {"atoms": "O11–H44", "length_ang": 1.568, "bond_order": 0.17}, {"atoms": "O16–H35", "length_ang": 1.098, "bond_order": 0.54}, {"atoms": "O18–H35", "length_ang": 1.358, "bond_order": 0.3}, {"atoms": "O18–H44", "length_ang": 1.021, "bond_order": 0.67}]}, {"point": "intermediate 1", "what": "an intermediate with the bond whole", "molecules": "GeSi₉C₂H₁₉O₃⁻ + H₃O⁺ + 2 H₂O", "free_energy_at_25_C_kJ_per_mol": {"ωB97M-V": 91.0, "PBE0-D3(BJ)": 87.0, "r²SCAN-D4": 78.9, "LC-ωPBE-D3(BJ)": 97.5}, "energy_without_thermal_terms_by_ωB97M-V_kJ_per_mol": 32.7, "centre": "Ge8", "centre's_charge": -0.13, "centre's_neighbours": [{"atoms": "Ge8–Si10", "group": "SiH₂(O)(Si), which leaves", "length_ang": 2.413, "bond_order": 0.92, "charge": 0.51}, {"atoms": "Ge8–Si7", "group": "SiH₂(Si)", "length_ang": 2.398, "bond_order": 0.99, "charge": 0.26, "angle_from_the_leaving_atom": 113}, {"atoms": "Ge8–Si9", "group": "SiH₂(Si)", "length_ang": 2.401, "bond_order": 0.98, "charge": 0.27, "angle_from_the_leaving_atom": 110}, {"atoms": "Ge8–H30", "group": "H", "length_ang": 1.55, "bond_order": 0.95, "charge": -0.06, "angle_from_the_leaving_atom": 114}]}, {"point": "saddle 2", "what": "Between the two ends of its descents, Ge8–O11 forms, Ge8–Si10 breaks, O11–O12 breaks, H35 moves from O18 to O15 and H43 moves from O16 to O18.", "unstable_mode_per_cm": "478i", "that_mode_mostly_changes": ["O11–O12", "Ge8–O11"], "free_energy_at_25_C_kJ_per_mol": {"ωB97M-V": 115.3, "PBE0-D3(BJ)": 99.9, "r²SCAN-D4": 69.8, "LC-ωPBE-D3(BJ)": 137.4, "ωB97M-V in C-PCM": 129.5}, "energy_without_thermal_terms_by_ωB97M-V_kJ_per_mol": 63.4, "centre": "Ge8", "centre's_charge": -0.12, "centre's_neighbours": [{"atoms": "Ge8–Si10", "group": "SiH₂(O)(Si), which leaves", "length_ang": 2.509, "bond_order": 0.73, "charge": 0.61}, {"atoms": "Ge8–Si7", "group": "SiH₂(Si)", "length_ang": 2.402, "bond_order": 0.98, "charge": 0.26, "angle_from_the_leaving_atom": 110}, {"atoms": "Ge8–Si9", "group": "SiH₂(Si)", "length_ang": 2.402, "bond_order": 0.98, "charge": 0.26, "angle_from_the_leaving_atom": 110}, {"atoms": "Ge8–O11", "group": "O(O)(Si)", "length_ang": 2.615, "bond_order": 0.14, "charge": -0.53, "hydrogen_bonds_accepted": 1, "angle_from_the_leaving_atom": 41}, {"atoms": "Ge8–H30", "group": "H", "length_ang": 1.554, "bond_order": 0.94, "charge": -0.07, "angle_from_the_leaving_atom": 120}], "other_changing_bonds": [{"atoms": "Si10–O11", "length_ang": 1.809, "bond_order": 0.45}, {"atoms": "O11–O12", "length_ang": 1.618, "bond_order": 0.77}, {"atoms": "O16–H43", "length_ang": 1.059, "bond_order": 0.59}, {"atoms": "O18–H43", "length_ang": 1.447, "bond_order": 0.24}], "other_imaginary_modes_counted_as_real_per_cm": ["5i"]}, {"point": "the products' complex", "molecules": "GeSi₉H₁₆O + C₂H₄O₂ + 3 H₂O", "free_energy_at_25_C_kJ_per_mol": {"ωB97M-V": -381.1, "PBE0-D3(BJ)": -360.7, "r²SCAN-D4": -365.7, "LC-ωPBE-D3(BJ)": -376.5, "ωB97M-V in C-PCM": -369.2}, "energy_without_thermal_terms_by_ωB97M-V_kJ_per_mol": -442.8, "centre": "Ge8", "centre's_charge": 0.48, "centre's_neighbours": [{"atoms": "Ge8–Si10", "group": "SiH₂(O)(Si), which leaves", "length_ang": 3.241, "bond_order": 0, "charge": 0.85}, {"atoms": "Ge8–Si7", "group": "SiH₂(Si)", "length_ang": 2.407, "bond_order": 0.96, "charge": 0.24}, {"atoms": "Ge8–Si9", "group": "SiH₂(Si)", "length_ang": 2.396, "bond_order": 0.97, "charge": 0.26}, {"atoms": "Ge8–O11", "group": "O(Si)", "length_ang": 1.847, "bond_order": 0.68, "charge": -0.95, "hydrogen_bonds_accepted": 1}, {"atoms": "Ge8–H30", "group": "H", "length_ang": 1.54, "bond_order": 0.94, "charge": -0.06}]}], "barrier": {"at_25_C_kJ_per_mol": {"ωB97M-V": 115.3, "PBE0-D3(BJ)": 99.9, "LC-ωPBE-D3(BJ)": 137.4, "ωB97M-V in C-PCM": 129.5}, "range_over_the_methods_kJ_per_mol": 54.3, "that_range_as_percent_of_ωB97M-V's_barrier": 47, "by_ωB97M-V_it_runs": "from the separate reactants to saddle 2", "its_parts_by_ωB97M-V_kJ_per_mol": {"energy_in_a_vacuum": 104.5, "the_continuum": -41.1, "zero_point_energy": -2.4, "thermal_enthalpy": 0.5, "minus_T_times_entropy": 53.8}, "the_same_rise_by_the_structures'_B3LYP-D4_kJ_per_mol": 108.6}, "rates": [{"celsius": 25, "barrier_by_ωB97M-V_kJ_per_mol": 115.3, "log10_of_the_rate_per_second_with_1_mol_per_L_of_etchant": {"ωB97M-V": -7.4, "PBE0-D3(BJ)": -4.7, "r²SCAN-D4": -1.8, "LC-ωPBE-D3(BJ)": -11.3, "ωB97M-V in C-PCM": -9.9}, "log10_of_the_dilute_rate_constant_from_the_separate_reactants_by_ωB97M-V_L_per_mol_s": -7.4}, {"celsius": 80, "barrier_by_ωB97M-V_kJ_per_mol": 125.9, "log10_of_the_rate_per_second_with_1_mol_per_L_of_etchant": {"ωB97M-V": -5.8, "PBE0-D3(BJ)": -3.5, "r²SCAN-D4": -1.1, "LC-ωPBE-D3(BJ)": -9.0, "ωB97M-V in C-PCM": -7.9}}], "another_path": {"mechanism": "oxidation in one step", "points": ["the reactants' complex", {"point": "saddle 3", "what": "Between the two ends of its descents, Ge8–O11 forms, Si10–O11 forms, Ge8–Si10 breaks, O11–O12 breaks and H44 moves from O11 to O18.", "unstable_mode_per_cm": "487i", "that_mode_mostly_changes": ["O11–O12", "Ge8–O11"], "free_energy_at_25_C_kJ_per_mol": {"ωB97M-V": 116.5, "PBE0-D3(BJ)": 101.4, "r²SCAN-D4": 73.5, "LC-ωPBE-D3(BJ)": 137.2, "ωB97M-V in C-PCM": 137.7}, "energy_without_thermal_terms_by_ωB97M-V_kJ_per_mol": 64.5, "centre": "Ge8", "centre's_charge": -0.12, "centre's_neighbours": [{"atoms": "Ge8–Si10", "group": "SiH₂(O)(Si), which leaves", "length_ang": 2.521, "bond_order": 0.72, "charge": 0.6}, {"atoms": "Ge8–Si7", "group": "SiH₂(Si)", "length_ang": 2.402, "bond_order": 0.98, "charge": 0.25, "angle_from_the_leaving_atom": 113}, {"atoms": "Ge8–Si9", "group": "SiH₂(Si)", "length_ang": 2.407, "bond_order": 0.97, "charge": 0.27, "angle_from_the_leaving_atom": 107}, {"atoms": "Ge8–O11", "group": "O(O)(Si)", "length_ang": 2.6, "bond_order": 0.15, "charge": -0.53, "hydrogen_bonds_accepted": 1, "angle_from_the_leaving_atom": 42}, {"atoms": "Ge8–H30", "group": "H", "length_ang": 1.556, "bond_order": 0.94, "charge": -0.07, "angle_from_the_leaving_atom": 119}], "other_changing_bonds": [{"atoms": "Si10–O11", "length_ang": 1.822, "bond_order": 0.44}, {"atoms": "O11–O12", "length_ang": 1.629, "bond_order": 0.76}, {"atoms": "O11–H44", "length_ang": 1.566, "bond_order": 0.16}, {"atoms": "O18–H44", "length_ang": 1.023, "bond_order": 0.66}], "other_imaginary_modes_counted_as_real_per_cm": ["15i"]}, "the products' complex"], "barrier_at_25_C_kJ_per_mol": {"ωB97M-V": 116.5, "PBE0-D3(BJ)": 101.4, "r²SCAN-D4": 73.5, "LC-ωPBE-D3(BJ)": 137.2, "ωB97M-V in C-PCM": 137.7}}, "net_reaction": {"about": "That bond's reaction with the neutral reagent, between separate molecules in the continuum with no explicit water, each at 1 mol/L but for water, which is pure. The path's own products may differ from these, as by taking up water. Against eight measured equilibria, ωB97M-V's net reactions are 28 kJ/mol (109%) too favourable for the four in which HF replaces a borate's OH, and 6 (47%) off on average for the rest.", "smiles": "CC(=O)OO + [SiH2]1[SiH]2[SiH2][SiH]3[SiH2][SiH]1[SiH2][GeH]([SiH2]2)[SiH2]3 >> CC(=O)O + [O]1[SiH2][SiH]2[SiH2][SiH]3[SiH2][SiH]([SiH2]2)[SiH2][GeH]1[SiH2]3", "free_energy_at_25_C_kJ_per_mol": {"ωB97M-V": -397.7, "PBE0-D3(BJ)": -374.7, "r²SCAN-D4": -380.3, "LC-ωPBE-D3(BJ)": -390.3, "ωB97M-V in C-PCM": -394.5}, "energy_without_thermal_terms_by_ωB97M-V_kJ_per_mol": -402.7}, "starts_in_the_search": 7523, "series": ["MH–M′ in a ten-atom cage, as on a (111) face, in which what changes is the elements", "GeH–Si at a corner of a ten-atom cage cut from silicon and capped with H, as on a (111) face, with Si elsewhere with each etchant"], "structures_ang": {"the separate cluster": ["Si -2.567 -0.672 -0.520", "Si -1.834 0.407 1.433", "Si -0.253 -0.946 2.520", "Si 1.576 -1.367 1.109", "Si 0.819 -2.434 -0.840", "Si -0.755 -1.093 -1.952", "Si 0.247 0.939 -2.561", "Ge 1.016 2.061 -0.590", "Si -0.846 2.457 0.862", "Si 2.602 0.664 0.536", "H -3.572 0.178 -1.217", "H -3.229 -1.958 -0.161", "H -2.997 0.637 2.340", "H -0.886 -2.236 2.913", "H 0.215 -0.272 3.763", "H 2.552 -2.250 1.812", "H 0.198 -3.741 -0.484", "H 1.972 -2.709 -1.743", "H -1.241 -1.806 -3.170", "H -0.735 1.797 -3.280", "H 1.393 0.687 -3.479", "H 1.679 3.405 -0.975", "H -0.386 3.161 2.092", "H -1.841 3.330 0.180", "H 3.097 1.349 1.763", "H 3.772 0.412 -0.350"], "the reactants' complex": ["Si 1.407 3.789 -0.392", "Si 2.004 3.537 1.864", "Si 0.061 3.540 3.184", "Si -1.372 1.796 2.535", "Si -1.938 2.061 0.272", "Si -0.007 2.039 -1.066", "Si 1.111 -0.009 -0.825", "Ge 1.697 -0.302 1.478", "Si 3.131 1.498 2.144", "Si -0.271 -0.252 2.843", "O -1.339 -3.693 -2.714", "O -1.763 -2.466 -3.312", "C -2.380 -1.638 -2.441", "C -2.816 -0.383 -3.133", "O -2.529 -1.892 -1.263", "O -1.104 -3.601 0.461", "O 1.262 -3.519 -2.753", "O 1.543 -3.957 -0.106", "H 0.712 5.093 -0.582", "H 2.633 3.800 -1.238", "H 2.887 4.667 2.277", "H -0.642 4.845 3.034", "H 0.428 3.383 4.620", "H -2.611 1.836 3.366", "H -2.644 3.361 0.092", "H -2.868 0.978 -0.146", "H -0.394 2.240 -2.493", "H 2.349 -0.011 -1.653", "H 0.249 -1.123 -1.286", "H 2.443 -1.645 1.678", "H 4.371 1.484 1.320", "H 3.528 1.326 3.569", "H -1.177 -1.379 2.484", "H 0.109 -0.418 4.273", "H 1.476 -3.679 -1.794", "H -3.748 -0.026 -2.677", "H -2.036 0.378 -2.972", "H -2.940 -0.534 -4.213", "H -1.248 -3.100 1.278", "H -1.557 -3.074 -0.234", "H 1.665 -4.255 -3.237", "H -0.327 -3.613 -2.765", "H 2.049 -3.285 0.377", "H 0.598 -3.797 0.147"], "saddle 1": ["Si 1.070 -4.904 -0.432", "Si -0.494 -3.832 0.952", "Si 0.616 -2.753 2.714", "Si 2.069 -1.125 1.846", "Si 3.685 -2.316 0.629", "Si 2.665 -3.364 -1.205", "Si 1.579 -1.715 -2.467", "Ge -0.064 -0.566 -1.152", "Si -1.604 -2.192 -0.299", "Si 0.977 0.665 0.628", "O -0.004 2.338 -0.400", "O 0.333 3.553 0.293", "C -0.626 4.023 1.091", "C -0.189 5.270 1.802", "O -1.727 3.507 1.227", "O -3.357 1.935 -2.204", "O -3.240 1.467 0.277", "O -1.219 3.087 -2.556", "H 0.376 -5.543 -1.586", "H 1.751 -5.988 0.332", "H -1.477 -4.835 1.461", "H 1.329 -3.772 3.539", "H -0.410 -2.127 3.599", "H 2.791 -0.556 3.033", "H 4.743 -1.396 0.116", "H 4.379 -3.345 1.458", "H 3.670 -4.076 -2.050", "H 2.578 -0.737 -2.986", "H 0.912 -2.332 -3.649", "H -0.860 0.334 -2.127", "H -2.613 -1.504 0.561", "H -2.350 -2.810 -1.432", "H 2.213 1.436 0.333", "H 0.168 1.153 1.775", "H -2.430 2.491 -2.401", "H -0.199 5.071 2.885", "H -0.921 6.066 1.598", "H 0.813 5.592 1.495", "H -2.576 2.118 0.614", "H -4.115 2.522 -2.370", "H -2.881 0.587 0.475", "H -3.347 1.708 -1.187", "H -1.316 4.051 -2.510", "H -0.698 2.814 -1.722"], "intermediate 1": ["Si 0.541 -4.915 0.351", "Si -0.536 -3.803 2.115", "Si 1.040 -2.540 3.307", "Si 1.919 -0.890 1.887", "Si 3.138 -2.085 0.274", "Si 1.661 -3.371 -1.017", "Si 0.090 -1.898 -1.937", "Ge -1.090 -0.699 -0.229", "Si -2.111 -2.314 1.224", "Si 0.337 0.785 1.029", "O -0.915 2.206 0.324", "O -0.590 3.477 0.930", "C 0.060 4.324 0.128", "C 0.336 5.626 0.821", "O 0.373 4.079 -1.027", "O -1.907 1.627 -3.344", "O 0.505 2.051 -2.815", "O -2.884 2.756 -1.354", "H -0.450 -5.684 -0.455", "H 1.518 -5.898 0.901", "H -1.218 -4.804 2.988", "H 2.078 -3.455 3.869", "H 0.348 -1.920 4.477", "H 2.964 -0.187 2.711", "H 3.856 -1.153 -0.647", "H 4.180 -2.979 0.863", "H 2.374 -4.100 -2.109", "H 0.787 -0.935 -2.839", "H -0.897 -2.638 -2.775", "H -2.270 0.013 -0.940", "H -2.819 -1.611 2.332", "H -3.144 -3.065 0.456", "H 1.437 1.570 0.399", "H -0.073 1.208 2.397", "H -2.192 2.526 -0.664", "H -0.232 6.416 0.305", "H 1.407 5.857 0.719", "H 0.052 5.600 1.879", "H -0.877 1.751 -3.154", "H -2.096 0.673 -3.292", "H 0.944 1.259 -2.465", "H 0.463 2.694 -2.064", "H -2.396 2.087 -2.516", "H -3.712 2.357 -1.045"], "saddle 2": ["Si 1.553 -4.763 -0.248", "Si 0.499 -3.813 1.623", "Si 2.006 -2.445 2.782", "Si 2.675 -0.706 1.354", "Si 3.941 -1.758 -0.320", "Si 2.508 -3.098 -1.600", "Si 0.812 -1.691 -2.391", "Ge -0.454 -0.710 -0.601", "Si -1.235 -2.418 0.895", "Si 0.977 0.926 0.652", "O -0.442 1.836 -0.002", "O -0.411 3.408 0.381", "C -1.413 3.764 1.154", "C -1.308 5.203 1.593", "O -2.334 3.028 1.502", "O -3.418 2.359 -2.371", "O -0.931 2.425 -2.582", "O -3.770 1.380 -0.092", "H 0.569 -5.558 -1.037", "H 2.617 -5.705 0.206", "H -0.046 -4.900 2.490", "H 3.154 -3.262 3.276", "H 1.313 -1.906 3.990", "H 3.663 0.104 2.149", "H 4.570 -0.750 -1.225", "H 5.051 -2.590 0.232", "H 3.222 -3.739 -2.745", "H 1.402 -0.605 -3.225", "H -0.127 -2.451 -3.266", "H -1.749 -0.220 -1.307", "H -1.897 -1.779 2.069", "H -2.279 -3.213 0.186", "H 2.010 1.773 -0.022", "H 0.729 1.342 2.068", "H -3.180 1.896 0.514", "H -1.109 5.209 2.677", "H -2.275 5.696 1.419", "H -0.506 5.740 1.073", "H -2.366 2.404 -2.505", "H -3.769 3.267 -2.391", "H -0.655 2.163 -1.662", "H -0.619 1.709 -3.159", "H -3.595 1.957 -1.407", "H -3.382 0.489 -0.126"], "the products' complex": ["Si -3.113 -0.220 3.361", "Si -1.205 1.150 3.310", "Si 0.763 -0.111 3.579", "Si 0.877 -2.034 2.231", "Si -1.104 -3.276 2.379", "Si -2.936 -1.943 1.774", "Si -2.690 -1.071 -0.393", "Ge -1.096 0.729 -0.515", "Si -1.258 2.313 1.275", "Si 1.280 -1.414 -0.004", "O 0.615 0.062 -0.317", "O 2.160 -0.548 -3.198", "C 1.109 0.072 -3.698", "C -0.023 -0.847 -4.050", "O 1.066 1.292 -3.848", "O 2.474 2.138 -0.315", "O 3.991 1.054 -2.268", "O 1.050 3.570 -2.209", "H -4.321 0.610 3.096", "H -3.265 -0.833 4.710", "H -1.281 2.136 4.429", "H 1.942 0.759 3.306", "H 0.836 -0.523 5.010", "H 2.013 -2.877 2.711", "H -1.015 -4.462 1.483", "H -1.316 -3.768 3.770", "H -4.179 -2.768 1.798", "H -3.980 -0.470 -0.832", "H -2.315 -2.137 -1.361", "H -1.079 1.367 -1.917", "H -0.150 3.298 1.162", "H -2.553 3.035 1.146", "H 2.744 -1.298 -0.226", "H 0.732 -2.444 -0.928", "H 1.839 1.393 -0.225", "H -0.801 -0.309 -4.605", "H 0.347 -1.703 -4.634", "H -0.450 -1.246 -3.116", "H 1.991 2.766 -0.900", "H 3.521 1.470 -1.494", "H 2.879 0.102 -2.883", "H 4.723 0.546 -1.885", "H 0.134 3.646 -1.901", "H 1.043 2.794 -2.808"], "saddle 3": ["Si 0.887 -4.674 -0.432", "Si 0.325 -3.918 1.719", "Si 2.125 -2.695 2.582", "Si 2.414 -0.790 1.244", "Si 3.142 -1.566 -0.848", "Si 1.451 -2.866 -1.819", "Si -0.427 -1.484 -2.018", "Ge -1.110 -0.601 0.109", "Si -1.492 -2.443 1.610", "Si 0.633 0.884 1.165", "O -0.844 1.889 0.810", "O -0.728 3.422 1.347", "C -1.920 3.967 1.519", "C -1.812 5.365 2.084", "O -2.983 3.418 1.270", "O -2.908 1.379 -2.819", "O 1.366 2.156 -2.581", "O -0.993 2.649 -1.659", "H -0.253 -5.425 -1.030", "H 2.036 -5.618 -0.335", "H -0.020 -5.087 2.582", "H 3.344 -3.554 2.636", "H 1.809 -2.305 3.988", "H 3.590 -0.054 1.826", "H 3.419 -0.417 -1.761", "H 4.402 -2.360 -0.761", "H 1.855 -3.377 -3.162", "H -0.139 -0.375 -2.970", "H -1.576 -2.250 -2.583", "H -2.538 -0.040 -0.146", "H -1.784 -1.917 2.974", "H -2.714 -3.161 1.147", "H 1.561 1.840 0.476", "H 0.587 1.094 2.642", "H -0.081 2.435 -2.069", "H -0.791 5.762 2.027", "H -2.125 5.325 3.140", "H -2.509 6.020 1.543", "H -3.227 0.712 -2.187", "H -2.629 0.870 -3.598", "H 1.404 1.292 -3.023", "H 1.938 2.057 -1.800", "H -1.722 2.122 -2.148", "H -0.965 2.321 -0.691"]}, "run_times": ["search by a learned potential (OrbMol-v2) plus a model of solvation (44 atoms): 1,186 s on 32 vCPUs (AMD EPYC).", "convergence of saddles, with the descents to their ends, by B3LYP-D4 in C-PCM water, in PySCF, 3 runs (44 atoms): 2,795 to 4,523 s each on 32 vCPUs (AMD EPYC, Intel Xeon).", "relaxation of the lowest candidates by B3LYP-D4 in C-PCM water, in PySCF, 3 runs (44 atoms): 1,393 to 2,208 s each on 32 vCPUs (AMD EPYC).", "vibrations by B3LYP-D4 in C-PCM water, in PySCF, 20 runs (26 to 44 atoms): 973 to 2,394 s each on 32 vCPUs (AMD EPYC, Intel Xeon).", "search by a learned potential (OrbMol-v2) plus a model of solvation, 3 runs (18 to 27 atoms): 35 to 634 s each on 16 vCPUs (AMD EPYC).", "relaxation of the lowest candidates by B3LYP-D4 in C-PCM water, in PySCF, 2 runs (26 to 27 atoms): 82 to 93 s each on 16 vCPUs (AMD EPYC).", "relaxation of the lowest candidates by B3LYP-D4 in C-PCM water, in PySCF, 3 runs (8 to 18 atoms): 30 to 246 s each on 4 vCPUs (AMD EPYC).", "vibrations by B3LYP-D4 in C-PCM water, in PySCF (18 atoms): 214 s on 16 vCPUs (AMD EPYC).", "search by a learned potential (OrbMol-v2) plus a model of solvation, 2 runs (8 to 9 atoms): 22 to 279 s each on 4 vCPUs (AMD EPYC).", "vibrations by B3LYP-D4 in C-PCM water, in PySCF, 2 runs (8 to 9 atoms): 50 to 58 s each on 4 vCPUs (AMD EPYC).", "def2-TZVPD single points in PySCF, in four functionals in SMD water, and in ωB97M-V also in C-PCM and a vacuum, 6 runs (44 atoms): 1,299 to 2,359 s each on 16 vCPUs (AMD EPYC, Intel Xeon).", "def2-TZVPD single points in PySCF, in four functionals in SMD water, and in ωB97M-V also in C-PCM and a vacuum, 2 runs (26 to 27 atoms): 538 to 585 s each on 8 vCPUs (AMD EPYC).", "def2-TZVPD single points in PySCF, in four functionals in SMD water, and in ωB97M-V also in C-PCM and a vacuum, 3 runs (8 to 18 atoms): 44 to 325 s each on 4 vCPUs (AMD EPYC)."]}